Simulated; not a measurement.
{"material": "amorphous SiO₂/largely crystalline HfO₂ with an oxide layer of 50% Cs and 50% Nb", "family": "dipole layers between amorphous silica and largely crystalline hafnia", "design": {"dopant": "Cs", "codopant": "Nb", "share": 50}, "added_cations_1e14_per_cm2": {"Cs": 3.63, "Nb": 3.63}, "method": "Learned potentials made this structure. NEP89 quenched the two films, and PET-MAD relaxed them, and then, with every mass set to 25 u, melted the middle of the stack at 5000 K, held it at 3200 K for 4.5 ps, cooled it to 1400 K in 9 ps and then to 100 K, and relaxed it. r²SCAN at 500 eV (PAW, Γ point, dipole correction) then relaxed it for up to 12 steps, towards 0.12 eV/Å. Atoms tagged 0 stayed where the potentials put them, and those tagged 2 moved as one body. The undoped stacks' and crystalline oxides' values were calculated beforehand in the DFT code, with the same PAW files. A threshold shift is the vacuum step of a blank, which is the same stack with a layer of HfO₂, less this stack's.", "check_against_measurements": "This method missed its check: for six elements, differences between mean shifts were 0.32 V off, where 0.25 was allowed and predicting no change gives 0.44. That supports a large change's direction, and not its size. The other quantities are unchecked. No measured shift was compared for Cs. No measured shift was compared for Nb.", "limits": "There is no silicon channel, gate metal or fixed charge, and the layer was put at the interface by hand. The potentials have no explicit long-range electrostatics. PET-MAD's energies favour large dipoles more than r²SCAN's do, so it probably exaggerates differences between layers. The slab's free faces can set its gap. The melt's height is fixed by an assumed volume for each oxide, which the added thickness mostly repeats.", "note": "This is one small glass. Its step scatters from glass to glass by 0.6 to 1.2 V, depending on the layer, so only the mean of many is a prediction. A state's shares are as the DFT code divides it among the atoms, and another division would give other shares.", "zero_of_the_shifts": "The blank only adds HfO₂ to HfO₂, which should shift nothing, yet its vacuum step lies 0.26 ± 0.05 V from that of the stack with no layer, for an unknown cause. So the zero of these shifts is unsure by about that much, and those from the blank were mostly more negative than the measured ones.", "threshold_shift_of_all_cells_V": {"mean": -1.12, "standard_error": 0.103, "cells": 126, "mean_from_the_stack_with_no_layer": -0.86}, "r2SCAN": {"vacuum_step_hafnia_less_silica_eV": -2.904, "slab_gap_eV": 1.138, "highest_filled_state_shares": {"Si": 0.05, "O": 0.92, "Hf": 0.0, "Nb": 0.0, "Cs": 0.03}, "lowest_empty_state_shares": {"Si": 0.0, "O": 0.32, "Hf": 0.04, "Nb": 0.63, "Cs": 0.0}, "threshold_shift_V": 1.126, "largest_force_left_eV_per_angstrom": 0.804, "dopants": {"Cs": {"effective_coordination_number": 6.15, "oxygen_bond_angstrom": 3.171, "share_of_its_oxygens_on_Si": 0.8, "share_of_its_oxygens_on_Hf": 0.16}, "Nb": {"effective_coordination_number": 4.55, "oxygen_bond_angstrom": 1.922, "share_of_its_oxygens_on_Si": 0.28, "share_of_its_oxygens_on_Hf": 0.67}}, "Si_O_Si_bridges": 45, "oxygens_on_one_Si": 7, "O_O_bonds": 0}, "structure_from_the_learned_potentials": {"cell_angstrom": [10.5, 10.5, 30.0], "elements": "Si O O Si O O O O O O O O O O Si O O O O Si O Si O Si O O O Si O O Si O Si Si O O O O O Si O O Si Si Si Si Si O O O O O O Si Si O O O Si Si Si Si O O O O O O Si Si O O O O O Hf O O Hf Hf O O O Hf Hf O Hf O Hf O O Hf O O O O O O O O O O Hf Hf O Hf O Hf Hf Hf O O Hf O O O O O O O O Hf O O O O O O Hf O O Hf O Hf Hf O Hf O Hf Hf Hf O O O O Nb Cs O Nb O O Cs O O O Cs Nb Cs O Nb O O O O", "tags": "01100000110010110111111101010010011001101110101111100110110000110000011012222112121222122211122222122121112111112111221112112121122211112221212211111111111111111111", "positions_angstrom": [[5.218, 5.362, 7.997], [4.982, 4.602, 12.303], [8.502, 3.342, 9.583], [4.324, 3.213, 6.108], [1.137, 1.319, 5.924], [6.629, 0.207, 6.126], [0.399, 10.289, 8.078], [4.559, 6.758, 7.438], [0.403, 4.066, 9.606], [3.436, 1.28, 12.702], [2.836, 3.386, 5.466], [2.194, 7.564, 6.654], [0.773, 9.125, 10.257], [7.838, 1.337, 8.244], [1.956, 3.751, 9.223], [7.294, 5.389, 11.569], [4.456, 1.588, 6.237], [8.91, 9.384, 9.539], [5.314, 7.067, 11.84], [0.073, 10.478, 10.985], [5.489, 5.439, 9.634], [4.329, 9.898, 9.378], [3.434, 0.364, 10.267], [5.592, 1.598, 15.159], [0.028, 6.51, 5.506], [9.428, 9.974, 12.027], [10.154, 7.907, 7.659], [8.598, 6.407, 11.404], [5.563, 3.87, 5.232], [4.366, 4.037, 7.531], [2.639, 1.345, 11.248], [4.326, 9.26, 6.286], [7.028, 4.199, 5.934], [9.486, 4.62, 9.104], [7.987, 7.888, 11.2], [3.38, 8.829, 8.65], [7.637, 2.713, 6.142], [5.384, 9.066, 10.238], [5.459, 2.878, 14.214], [1.472, 2.885, 6.203], [7.105, 1.289, 15.704], [6.757, 9.536, 12.293], [5.485, 8.672, 11.79], [0.607, 7.782, 6.336], [4.698, 4.335, 13.904], [0.201, 0.11, 6.457], [8.07, 9.583, 11.091], [1.92, 7.246, 18.634], [1.274, 0.662, 11.814], [9.187, 5.954, 9.946], [4.132, 9.145, 12.61], [1.792, 2.91, 7.794], [9.182, 0.542, 6.145], [5.737, 5.609, 11.239], [8.502, 1.665, 9.656], [9.522, 5.233, 7.555], [4.883, 1.641, 16.637], [2.432, 2.727, 10.484], [10.381, 8.952, 8.891], [7.81, 1.194, 6.642], [5.103, 0.162, 6.678], [3.623, 8.076, 7.225], [10.037, 1.257, 10.09], [7.625, 0.768, 10.714], [5.194, 0.178, 8.286], [0.514, 9.245, 5.622], [6.644, 5.122, 7.229], [0.252, 3.848, 5.73], [9.777, 5.136, 5.968], [3.766, 10.41, 13.52], [2.765, 5.092, 9.289], [8.309, 4.967, 5.246], [7.966, 1.605, 18.57], [5.538, 8.625, 22.943], [5.54, 5.906, 22.759], [2.042, 7.161, 24.34], [2.041, 5.907, 22.759], [9.101, 4.399, 19.214], [9.121, 6.041, 20.567], [5.536, 1.905, 24.332], [0.037, 1.948, 20.274], [3.787, 0.612, 24.697], [3.758, 2.065, 20.983], [7.288, 9.743, 23.229], [0.289, 4.498, 23.246], [2.036, 3.38, 22.95], [3.934, 8.935, 19.304], [7.285, 3.052, 24.766], [9.035, 1.905, 24.335], [9.038, 3.384, 22.954], [3.856, 10.052, 21.066], [3.855, 3.469, 19.585], [7.476, 7.259, 20.562], [7.287, 8.307, 24.762], [2.032, 0.657, 22.745], [9.042, 5.912, 22.765], [9.035, 0.658, 22.746], [2.04, 8.627, 22.942], [0.405, 4.735, 21.029], [0.286, 3.052, 24.768], [5.537, 0.654, 22.745], [5.632, 5.282, 15.005], [3.788, 4.495, 23.239], [1.968, 0.885, 20.594], [0.818, 4.488, 17.282], [5.612, 6.304, 20.652], [3.79, 8.309, 24.761], [2.098, 6.246, 20.736], [7.242, 3.526, 19.41], [0.507, 3.639, 19.288], [9.355, 7.17, 18.788], [2.246, 4.856, 19.251], [5.539, 7.159, 24.341], [7.288, 4.823, 21.067], [5.556, 7.717, 19.096], [2.186, 2.356, 19.034], [7.285, 0.611, 24.702], [3.792, 5.864, 24.714], [2.539, 9.916, 14.553], [7.08, 9.631, 17.303], [0.244, 10.035, 21.052], [3.789, 9.744, 23.225], [5.573, 4.936, 19.126], [1.914, 6.996, 15.833], [7.289, 5.864, 24.719], [7.357, 2.127, 20.918], [9.039, 8.63, 22.951], [0.366, 7.316, 20.811], [8.851, 0.669, 20.581], [5.539, 3.379, 22.947], [0.296, 5.865, 24.722], [2.035, 1.905, 24.333], [3.739, 7.376, 20.726], [5.575, 0.941, 20.724], [7.547, 8.162, 18.651], [7.031, 6.733, 17.176], [0.29, 9.746, 23.227], [0.284, 0.61, 24.702], [9.041, 7.162, 24.347], [0.281, 8.721, 19.29], [7.288, 4.498, 23.244], [3.614, 8.968, 17.201], [3.786, 3.053, 24.762], [0.293, 8.308, 24.761], [5.515, 2.372, 19.118], [2.126, 5.788, 17.33], [8.509, 8.313, 14.504], [3.861, 5.15, 17.181], [5.915, 5.305, 16.876], [2.039, 9.888, 19.267], [0.671, 9.276, 17.059], [8.508, 3.132, 12.965], [6.944, 3.871, 17.249], [9.007, 9.66, 19.179], [9.55, 6.213, 12.642], [1.903, 2.306, 15.468], [2.168, 8.857, 16.13], [1.91, 6.291, 11.843], [7.169, 10.075, 21.091], [6.535, 0.875, 17.548], [3.868, 4.813, 21.131], [3.195, 4.432, 14.314], [5.029, 0.266, 14.442], [5.302, 10.417, 18.958]]}, "structure_after_r2SCAN": {"cell_angstrom": [10.5, 10.5, 30.0], "elements": "Si O O Si O O O O O O O O O O Si O O O O Si O Si O Si O O O Si O O Si O Si Si O O O O O Si O O Si Si Si Si Si O O O O O O Si Si O O O Si Si Si Si O O O O O O Si Si O O O O O Hf O O Hf Hf O O O Hf Hf O Hf O Hf O O Hf O O O O O O O O O O Hf Hf O Hf O Hf Hf Hf O O Hf O O O O O O O O Hf O O O O O O Hf O O Hf O Hf Hf O Hf O Hf Hf Hf O O O O Nb Cs O Nb O O Cs O O O Cs Nb Cs O Nb O O O O", "tags": "01100000110010110111111101010010011001101110101111100110110000110000011012222112121222122211122222122121112111112111221112112121122211112221212211111111111111111111", "positions_angstrom": [[5.218, 5.362, 7.997], [4.959, 4.917, 12.367], [8.541, 3.35, 9.565], [4.324, 3.213, 6.108], [1.137, 1.319, 5.924], [6.629, 0.207, 6.126], [0.399, 10.289, 8.078], [4.559, 6.758, 7.438], [0.436, 4.136, 9.613], [3.721, 1.614, 12.462], [2.836, 3.386, 5.466], [2.194, 7.564, 6.654], [0.837, 9.225, 10.229], [7.838, 1.337, 8.244], [1.973, 3.89, 9.119], [7.348, 5.519, 11.652], [4.456, 1.588, 6.237], [8.91, 9.274, 9.579], [5.425, 7.254, 11.784], [0.271, 10.644, 10.935], [5.517, 5.485, 9.655], [4.306, 9.93, 9.349], [3.379, 0.445, 10.142], [6.03, 2.04, 15.0], [0.028, 6.51, 5.506], [9.67, 10.175, 12.03], [10.154, 7.907, 7.659], [8.813, 6.316, 11.486], [5.563, 3.87, 5.232], [4.366, 4.037, 7.531], [2.796, 1.553, 11.106], [4.326, 9.26, 6.286], [7.028, 4.199, 5.934], [9.505, 4.637, 9.093], [8.607, 7.91, 11.598], [3.38, 8.829, 8.65], [7.637, 2.713, 6.142], [5.394, 9.222, 10.257], [5.577, 3.394, 14.317], [1.472, 2.885, 6.203], [7.663, 1.952, 15.221], [7.002, 9.513, 12.216], [5.621, 8.845, 11.782], [0.607, 7.782, 6.336], [5.117, 4.914, 13.988], [0.201, 0.11, 6.457], [8.336, 9.586, 11.169], [2.964, 7.766, 17.965], [1.441, 0.905, 11.754], [9.142, 5.975, 9.916], [4.399, 9.464, 12.679], [1.792, 2.91, 7.794], [9.182, 0.542, 6.145], [5.819, 5.776, 11.228], [8.574, 1.675, 9.613], [9.522, 5.233, 7.555], [5.624, 1.843, 16.534], [2.576, 2.948, 10.393], [10.381, 8.952, 8.891], [7.81, 1.194, 6.642], [5.103, 0.162, 6.678], [3.623, 8.076, 7.225], [10.149, 1.311, 9.975], [7.805, 0.781, 10.734], [5.194, 0.178, 8.286], [0.514, 9.245, 5.622], [6.644, 5.122, 7.229], [0.252, 3.848, 5.73], [9.777, 5.136, 5.968], [4.182, 10.874, 13.407], [2.72, 5.259, 9.072], [8.309, 4.967, 5.246], [9.038, 2.186, 18.075], [6.613, 9.289, 22.426], [6.614, 6.57, 22.241], [3.116, 7.824, 23.823], [3.115, 6.571, 22.241], [10.156, 5.019, 18.693], [10.177, 6.644, 20.058], [6.611, 2.569, 23.814], [1.086, 2.542, 19.778], [4.861, 1.276, 24.179], [4.822, 2.708, 20.436], [8.362, 10.407, 22.711], [1.363, 5.162, 22.729], [3.11, 4.044, 22.432], [5.026, 9.543, 18.795], [8.36, 3.716, 24.249], [10.11, 2.569, 23.817], [10.113, 4.047, 22.436], [4.91, 10.704, 20.555], [4.885, 4.099, 18.976], [8.528, 7.876, 20.076], [8.362, 8.971, 24.245], [3.106, 1.32, 22.228], [10.117, 6.575, 22.247], [10.11, 1.322, 22.228], [3.115, 9.291, 22.425], [1.456, 5.333, 20.521], [1.361, 3.716, 24.25], [6.611, 1.318, 22.227], [6.283, 5.831, 14.692], [4.863, 5.159, 22.721], [3.048, 1.491, 20.061], [1.782, 4.952, 16.739], [6.678, 6.93, 20.144], [4.864, 8.972, 24.244], [3.154, 6.841, 20.14], [8.343, 4.114, 18.918], [1.535, 4.21, 18.767], [10.37, 7.754, 18.307], [3.21, 5.421, 18.692], [6.614, 7.823, 23.824], [8.378, 5.436, 20.587], [6.617, 8.292, 18.583], [3.229, 2.937, 18.543], [8.36, 1.274, 24.184], [4.866, 6.527, 24.196], [3.062, 10.584, 14.564], [8.214, 10.233, 16.747], [1.321, 10.661, 20.557], [4.864, 10.407, 22.707], [6.803, 5.579, 18.63], [2.783, 7.59, 15.365], [8.364, 6.528, 24.201], [8.428, 2.761, 20.434], [10.114, 9.294, 22.433], [1.437, 7.892, 20.312], [9.91, 1.285, 20.074], [6.613, 4.043, 22.43], [1.371, 6.528, 24.204], [3.11, 2.569, 23.816], [4.78, 7.999, 20.194], [6.626, 1.608, 20.228], [8.593, 8.764, 18.148], [8.079, 7.312, 16.674], [1.365, 10.409, 22.709], [1.358, 1.274, 24.184], [10.116, 7.826, 23.83], [1.297, 9.312, 18.824], [8.363, 5.161, 22.726], [4.686, 9.513, 16.773], [4.861, 3.717, 24.245], [1.368, 8.972, 24.243], [6.595, 3.007, 18.618], [3.204, 6.105, 16.606], [9.918, 8.209, 14.298], [4.989, 5.483, 17.005], [6.952, 5.868, 16.511], [3.103, 10.458, 18.762], [1.426, 9.779, 16.776], [8.575, 3.053, 12.702], [8.014, 4.436, 16.707], [10.014, 10.229, 18.763], [9.855, 5.752, 12.552], [1.447, 3.33, 14.013], [3.022, 9.326, 16.016], [2.158, 6.721, 11.316], [8.236, 10.721, 20.637], [7.568, 1.41, 17.091], [4.939, 5.443, 20.55], [3.716, 5.241, 14.732], [5.574, 0.806, 14.078], [6.522, 10.939, 18.56]]}, "run_times": ["melt and quench of 2 cells with the learned potential PET-MAD, 64 runs (164 atoms): 2,175 to 7,073 s each on 4 vCPUs (AMD EPYC, Intel Xeon).", "r²SCAN relaxation, 127 runs (164 atoms): 113 to 1,420 s each on 16 vCPUs (AMD EPYC, Intel Xeon).", "HSE06 single point, 4 runs (164 atoms): 481 to 994 s each on 16 vCPUs (AMD EPYC, Intel Xeon)."]}